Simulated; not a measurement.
{"formula": "SiC", "space_group": "R3m", "property": "refractive index and optical absorption", "method": {"name": "r²SCAN by independent particles, moved to HSE06's gap, without excitons, local fields, phonons or spin–orbit coupling", "program": "dft", "known_error": "In our tests on 54 crystals with direct gaps over 1.2 eV, it missed the refractive index measured below the gap by 3% on average, while Abbe numbers were about a quarter too high, and absorption near the edge was often only half the measured."}, "notes": ["The onsets share the error of HSE06's gap. In our tests on 150 semiconductors to which it gave 1 to 4 eV, HSE06 missed the measured gap by 0.3 eV on average, and was up to about 1 eV too narrow in ionic ones.", "Coordinates of k are in the reciprocal axes of the conventional cell.", "The remaining notes are on the crystal's structure and ground state.", "The gap in r²SCAN is typically 20 to 30% too narrow, by our tests."], "caution": "The crystal's structure or ground state is in some doubt; see the notes after the results.", "structure": {"cell": {"a": 3.078, "c": 128.413}, "sites": [["Si", "3a", 0, 0, 0], ["Si", "3a", 0, 0, 0.0392], ["Si", "3a", 0, 0, 0.0785], ["Si", "3a", 0, 0, 0.1569], ["Si", "3a", 0, 0, 0.1961], ["Si", "3a", 0, 0, 0.2745], ["Si", "3a", 0, 0, 0.3137], ["Si", "3a", 0, 0, 0.3922], ["Si", "3a", 0, 0, 0.451], ["Si", "3a", 0, 0, 0.5098], ["Si", "3a", 0, 0, 0.5686], ["Si", "3a", 0, 0, 0.6275], ["Si", "3a", 0, 0, 0.6863], ["Si", "3a", 0, 0, 0.7647], ["Si", "3a", 0, 0, 0.804], ["Si", "3a", 0, 0, 0.8824], ["Si", "3a", 0, 0, 0.9216], ["C", "3a", 0, 0, 0.0147], ["C", "3a", 0, 0, 0.0539], ["C", "3a", 0, 0, 0.0932], ["C", "3a", 0, 0, 0.1716], ["C", "3a", 0, 0, 0.2108], ["C", "3a", 0, 0, 0.2892], ["C", "3a", 0, 0, 0.3285], ["C", "3a", 0, 0, 0.4069], ["C", "3a", 0, 0, 0.4658], ["C", "3a", 0, 0, 0.5246], ["C", "3a", 0, 0, 0.5834], ["C", "3a", 0, 0, 0.6422], ["C", "3a", 0, 0, 0.701], ["C", "3a", 0, 0, 0.7794], ["C", "3a", 0, 0, 0.8187], ["C", "3a", 0, 0, 0.8971], ["C", "3a", 0, 0, 0.9363]], "relaxed_in": "r²SCAN", "starting_structure": "a calculated one from the Materials Project"}, "values": {"refractive_index_at_long_wavelengths": 2.5, "electronic_permittivity": 6.24, "refractive_index_at_589_nm": 2.57, "refractive_index_at_589_nm_by_polarisation": {"across c": 2.55, "along c": 2.6}, "birefringence_at_long_wavelengths": 0.035, "birefringence_at_589_nm": 0.042, "abbe_number": 31, "onset_of_direct_absorption_at_1_per_μm_eV": 4.63, "onset_above_band_gap_eV": 1.74, "onset_of_direct_absorption_at_10_per_μm_eV": 5.41, "direct_absorption_at_589_nm_per_μm": 0, "efficiency_of_an_ideal_solar_cell_0.5_μm_thick_by_direct_absorption_percent": 0.0}, "measured": ["Measured on SiC (α): electronic permittivity 6.7 (from n squared).", "Measured on SiC (3C, F-43m): electronic permittivity 6.38 (298 K).", "Measured on SiC (phase not stated): electronic permittivity 6.7 (approximate).", "Measured on SiC (phase not stated): refractive index 2.65 (visible).", "Measured on SiC (P63mc): refractive index 2.6295 (at 601.6 nm, in the basal plane, 300 K, Cauchy fit to Powell's minimum-deviation data).", "Measured on SiC (α, P63mc): refractive index 2.667 (single crystal, at 671 nm, along c).", "Measured on SiC (wurtzite, P63mc): refractive index 2.648 (at 589.5 nm).", "Measured on SiC (phase not stated): refractive index 2.68 (at 496 nm, in the basal plane).", "Measured on SiC (4H, P63mc): refractive index 2.712 (along c).", "Measured on SiC (phase not stated): refractive index 2.654.", "Measured on SiC (6H, P63mc): refractive index 2.65 (at 620 nm, in the basal plane, 293 K).", "Measured on SiC (moissanite, P63mc): refractive index 2.654 (single crystal, at 755 nm, along c).", "Measured on SiC (moissanite, P63mc): size of the birefringence 0.043 (synthetic).", "Measured on SiC (phase not stated): size of the birefringence 0.043 (single crystal, at 589 nm).", "Measured on SiC (α (4H or 6H)): size of the birefringence 0.043 (single crystal, at 589 nm)."], "ground_state": {"method": "r²SCAN", "program": "dft", "energy_above_hull_meV_per_atom": 0, "magnetic_order": "none"}, "notes_on_the_results": {"notes": ["Every transition is moved up by 0.58 eV, which makes the least direct gap 4.10 eV, as in HSE06. The band gap in HSE06 is 2.89 eV, and without phonons nothing is absorbed between the two.", "The transition across r²SCAN's least direct gap, at the zone-boundary point k = (0.5, 0, 0.5), is forbidden or nearly so: its Kane energy 2|p|²/m is under 0.01 eV. The first transition at that point whose mean Kane energy is 1 eV or more lies 0.58 eV higher.", "Direct absorption that is under 1 per μm, but can still matter in a thick piece, begins at the least direct gap of 4.10 eV.", "The polarisations' onsets lie close together: their spread, from where one reaches 1 per μm to where all do, is 0.05 eV.", "Up to 11 eV, the mean ε₂, smoothed, has peaks of 17 at 8.1 eV and 14 at 9.4 eV.", "Sunlight (AM1.5G) offers 2.5 mA/cm² above the band gap of 2.89 eV, of which a film 500 nm thick on a mirror, with no reflection at its front, absorbs 0.0 by direct transitions. With only the radiative loss of a perfect absorber with that gap, a film's efficiency would be 0.0%. With so indirect a gap a real film also absorbs with a phonon's help, as silicon does, and could be far more efficient.", "The remaining notes are on the crystal's structure and ground state.", "One structure of this formula that might lie lower, SiC (a second form in space group R3m, with 98 atoms in its primitive cell), went uncalculated, so the energy above the hull may be too low."]}, "run_times": {"this_property": ["HSE06 single point with band energies (34 atoms, 64 k-points, bands at 2 k-points): 67 s on 16 vCPUs (AMD EPYC).", "r²SCAN single point with independent-particle optics, 2 runs (34 atoms, 100 k-points): 17 s (1 k-point for the optics, 53 empty bands) and 6.3 min (85 empty bands) on 16 vCPUs (AMD EPYC).", "Together these used 2.1 vCPU-hours."]}}